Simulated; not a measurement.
{"material": "amorphous SiO₂/largely crystalline HfO₂ with an oxide layer of 75% Nb and 25% B", "family": "dipole layers between amorphous silica and largely crystalline hafnia", "design": {"dopant": "Nb", "codopant": "B", "share": 25}, "added_cations_1e14_per_cm2": {"B": 1.81, "Nb": 5.44}, "method": "Learned potentials made this structure. NEP89 quenched the two films, and PET-MAD relaxed them, and then, with every mass set to 25 u, melted the middle of the stack at 5000 K, held it at 3200 K for 4.5 ps, cooled it to 1400 K in 9 ps and then to 100 K, and relaxed it. r²SCAN at 500 eV (PAW, Γ point, dipole correction) then relaxed it for up to 12 steps, towards 0.12 eV/Å. Atoms tagged 0 stayed where the potentials put them, and those tagged 2 moved as one body. The undoped stacks' and crystalline oxides' values were calculated beforehand in the DFT code, with the same PAW files. A threshold shift is the vacuum step of a blank, which is the same stack with a layer of HfO₂, less this stack's.", "check_against_measurements": "This method missed its check: for six elements, differences between mean shifts were 0.32 V off, where 0.25 was allowed and predicting no change gives 0.44. That supports a large change's direction, and not its size. The other quantities are unchecked. No measured shift was compared for B. No measured shift was compared for Nb.", "limits": "There is no silicon channel, gate metal or fixed charge, and the layer was put at the interface by hand. The potentials have no explicit long-range electrostatics. PET-MAD's energies favour large dipoles more than r²SCAN's do, so it probably exaggerates differences between layers. The slab's free faces can set its gap. The melt's height is fixed by an assumed volume for each oxide, which the added thickness mostly repeats.", "note": "This is one small glass. Its step scatters from glass to glass by 0.6 to 1.2 V, depending on the layer, so only the mean of many is a prediction. A state's shares are as the DFT code divides it among the atoms, and another division would give other shares.", "zero_of_the_shifts": "The blank only adds HfO₂ to HfO₂, which should shift nothing, yet its vacuum step lies 0.26 ± 0.05 V from that of the stack with no layer, for an unknown cause. So the zero of these shifts is unsure by about that much, and those from the blank were mostly more negative than the measured ones. This layer's mean shift is negative from the blank and positive from the stack with no layer, so the calculation doesn't show which way it moves a threshold.", "threshold_shift_of_all_cells_V": {"mean": -0.247, "standard_error": 0.063, "cells": 122, "mean_from_the_stack_with_no_layer": 0.011}, "r2SCAN": {"vacuum_step_hafnia_less_silica_eV": -1.927, "slab_gap_eV": 1.21, "highest_filled_state_shares": {"O": 0.93, "Si": 0.06, "Hf": 0.0, "B": 0.0, "Nb": 0.01}, "lowest_empty_state_shares": {"O": 0.34, "Si": 0.01, "Hf": 0.05, "B": 0.0, "Nb": 0.61}, "threshold_shift_V": 1.153, "largest_force_left_eV_per_angstrom": 1.608, "dopants": {"B": {"effective_coordination_number": 2.95, "oxygen_bond_angstrom": 1.369, "share_of_its_oxygens_on_Si": 0.17, "share_of_its_oxygens_on_Hf": 0.5}, "Nb": {"effective_coordination_number": 4.72, "oxygen_bond_angstrom": 1.918, "share_of_its_oxygens_on_Si": 0.25, "share_of_its_oxygens_on_Hf": 0.54}}, "Si_O_Si_bridges": 44, "oxygens_on_one_Si": 8, "O_O_bonds": 0}, "structure_from_the_learned_potentials": {"cell_angstrom": [10.5, 10.5, 30.0], "elements": "O O O O O O Si O O O O Si O Si O O O O O O Si Si O O O Si O O Si Si O O Si O O O Si Si O O O Si O Si O Si O O O O O Si Si Si O O Si Si O Si O Si O Si O O O Si O O O Si O O O Hf O O O Hf Hf Hf O O O Hf Hf O O O O O O O O O O O Hf O O Hf O Hf O Hf O O Hf Hf O O Hf O O Hf Hf Hf O O O O O Hf Hf Hf O O O O O O Hf O O O Hf Hf O O Hf Hf O O O O B Nb O O O O O O O O O O O O B Nb O Nb Nb O O Nb Nb O", "tags": "10001101011011010100010001101011110100110100101110011000110110110010001012112222121121221212222111111221211221212112211222212111121221121112221211111111111111111111111111", "positions_angstrom": [[5.408, 3.348, 15.515], [0.661, 9.747, 8.434], [6.392, 0.08, 6.17], [7.056, 6.276, 8.059], [9.467, 0.965, 12.119], [6.645, 4.352, 9.997], [3.548, 4.322, 8.681], [1.576, 0.76, 13.257], [1.014, 5.761, 5.812], [2.128, 8.654, 10.508], [8.667, 7.538, 12.73], [2.032, 4.522, 6.11], [4.084, 6.736, 12.419], [7.307, 9.431, 10.033], [0.21, 8.219, 6.316], [8.705, 2.034, 9.738], [8.786, 9.761, 7.159], [3.589, 5.416, 9.919], [6.623, 9.384, 8.584], [3.448, 2.837, 9.329], [7.683, 5.137, 8.99], [4.761, 7.616, 13.612], [4.848, 4.446, 7.712], [6.923, 8.059, 6.234], [3.56, 4.6, 5.459], [10.306, 6.09, 9.764], [4.715, 4.275, 11.921], [0.083, 6.417, 8.223], [1.689, 9.942, 9.717], [8.781, 2.547, 8.184], [8.908, 9.82, 10.003], [2.216, 4.983, 12.197], [0.614, 8.092, 15.122], [6.153, 8.224, 13.057], [0.452, 0.403, 6.056], [0.692, 2.867, 12.106], [10.4, 6.648, 6.613], [6.131, 1.59, 6.737], [0.548, 4.702, 10.195], [10.182, 5.282, 12.649], [1.228, 3.154, 5.662], [0.767, 4.412, 11.784], [7.602, 1.926, 7.296], [0.953, 1.858, 6.623], [0.111, 7.177, 10.94], [5.069, 4.354, 6.105], [8.716, 5.858, 9.987], [7.004, 7.995, 10.675], [6.787, 3.136, 12.489], [2.431, 1.623, 7.232], [10.278, 2.245, 7.677], [0.598, 1.262, 12.044], [8.605, 0.763, 10.753], [3.51, 1.493, 8.424], [5.62, 2.829, 5.785], [5.017, 1.381, 7.89], [7.182, 7.375, 12.149], [6.303, 4.406, 11.579], [8.871, 6.285, 6.126], [3.61, 5.435, 11.561], [0.997, 0.641, 10.632], [7.275, 6.494, 6.468], [6.83, 5.796, 12.189], [10.13, 6.911, 12.468], [2.263, 4.556, 7.722], [8.531, 4.134, 8.052], [7.004, 0.297, 10.958], [10.399, 9.663, 6.989], [6.222, 5.468, 5.713], [3.064, 0.186, 9.234], [0.548, 7.604, 13.601], [7.186, 9.444, 7.049], [0.404, 4.638, 17.128], [4.071, 10.2, 24.529], [5.822, 6.954, 18.888], [9.218, 7.803, 20.406], [9.307, 2.553, 22.528], [7.567, 7.76, 24.484], [7.573, 10.202, 24.532], [5.818, 3.801, 24.112], [5.868, 2.285, 20.304], [7.57, 1.142, 23.006], [5.761, 10.073, 18.919], [3.996, 5.642, 17.056], [4.069, 2.507, 24.479], [7.725, 10.493, 18.486], [4.073, 6.387, 23.006], [9.32, 0.023, 22.718], [7.604, 8.281, 17.041], [4.068, 4.95, 24.537], [0.49, 9.024, 20.349], [2.313, 2.547, 22.526], [0.573, 4.947, 24.541], [9.315, 7.801, 22.526], [5.822, 0.024, 22.714], [7.106, 3.904, 20.5], [7.937, 0.366, 16.538], [7.16, 1.351, 14.587], [2.518, 2.552, 20.396], [9.518, 9.248, 17.995], [0.664, 3.744, 20.33], [5.823, 9.052, 24.104], [5.816, 2.55, 22.523], [0.314, 5.318, 19.114], [7.568, 4.952, 24.541], [9.366, 2.508, 20.452], [2.108, 8.952, 18.241], [0.563, 2.505, 24.482], [9.317, 3.802, 24.116], [5.788, 8.355, 20.366], [5.822, 5.271, 22.722], [1.695, 7.094, 15.883], [7.57, 6.39, 23.011], [4.215, 6.633, 20.915], [3.864, 9.059, 20.115], [2.324, 9.049, 24.104], [0.574, 6.384, 23.009], [0.606, 0.002, 18.923], [2.402, 0.92, 19.078], [2.329, 7.796, 22.519], [7.563, 2.508, 24.484], [4.077, 7.758, 24.477], [9.322, 5.274, 22.729], [2.233, 7.893, 20.38], [4.07, 1.138, 23.004], [6.106, 6.958, 16.813], [7.355, 6.657, 20.928], [0.553, 6.523, 20.894], [0.614, 1.321, 20.839], [0.579, 7.755, 24.476], [7.572, 1.339, 20.937], [2.322, 5.269, 22.719], [9.321, 9.053, 24.109], [3.734, 8.878, 13.919], [2.787, 3.182, 15.834], [0.571, 10.196, 24.535], [5.7, 5.309, 20.22], [3.853, 10.256, 18.192], [4.13, 1.331, 20.917], [2.318, 0.021, 22.715], [0.569, 1.137, 23.009], [2.319, 3.8, 24.112], [2.096, 6.446, 18.868], [5.823, 7.799, 22.519], [4.531, 1.876, 17.93], [5.734, 4.214, 18.313], [8.977, 8.473, 16.973], [5.772, 2.358, 13.921], [4.301, 3.805, 20.456], [2.556, 3.519, 18.408], [4.375, 8.358, 17.161], [7.035, 2.018, 18.508], [8.236, 2.724, 16.207], [1.301, 9.538, 15.196], [9.142, 3.856, 18.838], [7.726, 9.117, 20.123], [7.365, 5.381, 16.818], [9.364, 6.592, 18.893], [4.365, 1.248, 13.671], [9.706, 8.006, 15.917], [7.836, 1.448, 15.8], [1.349, 3.066, 17.007], [9.357, 0.995, 19.146], [2.917, 7.163, 17.263], [4.306, 3.492, 17.121], [5.2, 6.91, 15.005], [3.429, 0.265, 16.17], [7.652, 3.734, 17.702], [2.849, 10.422, 14.456], [0.564, 1.446, 17.217]]}, "structure_after_r2SCAN": {"cell_angstrom": [10.5, 10.5, 30.0], "elements": "O O O O O O Si O O O O Si O Si O O O O O O Si Si O O O Si O O Si Si O O Si O O O Si Si O O O Si O Si O Si O O O O O Si Si Si O O Si Si O Si O Si O Si O O O Si O O O Si O O O Hf O O O Hf Hf Hf O O O Hf Hf O O O O O O O O O O O Hf O O Hf O Hf O Hf O O Hf Hf O O Hf O O Hf Hf Hf O O O O O Hf Hf Hf O O O O O O Hf O O O Hf Hf O O Hf Hf O O O O B Nb O O O O O O O O O O O O B Nb O Nb Nb O O Nb Nb O", "tags": "10001101011011010100010001101011110100110100101110011000110110110010001012112222121121221212222111111221211221212112211222212111121221121112221211111111111111111111111111", "positions_angstrom": [[5.704, 2.965, 15.203], [0.661, 9.747, 8.434], [6.392, 0.08, 6.17], [7.056, 6.276, 8.059], [9.441, 0.907, 12.051], [6.621, 4.351, 9.941], [3.548, 4.322, 8.681], [1.453, 1.09, 13.22], [1.014, 5.761, 5.812], [1.727, 9.424, 11.092], [8.714, 7.673, 12.513], [2.032, 4.522, 6.11], [4.112, 6.726, 12.074], [7.192, 9.397, 10.077], [0.21, 8.219, 6.316], [8.651, 1.996, 9.715], [8.786, 9.761, 7.159], [3.574, 5.391, 9.891], [6.623, 9.384, 8.584], [3.448, 2.837, 9.329], [7.683, 5.137, 8.99], [4.586, 7.5, 13.398], [4.848, 4.446, 7.712], [6.923, 8.059, 6.234], [3.56, 4.6, 5.459], [10.296, 6.064, 9.721], [4.802, 4.224, 11.913], [0.083, 6.417, 8.223], [1.561, 10.256, 9.821], [8.781, 2.547, 8.184], [8.809, 9.73, 10.046], [2.302, 4.785, 12.197], [0.755, 8.162, 14.703], [6.238, 7.805, 13.401], [0.452, 0.403, 6.056], [0.308, 3.052, 12.271], [10.4, 6.648, 6.613], [6.131, 1.59, 6.737], [0.562, 4.723, 10.224], [10.327, 5.589, 12.625], [1.228, 3.154, 5.662], [0.746, 4.511, 11.826], [7.602, 1.926, 7.296], [0.953, 1.858, 6.623], [0.184, 7.286, 10.683], [5.069, 4.354, 6.105], [8.712, 5.85, 10.0], [6.718, 8.034, 10.811], [6.882, 2.948, 12.266], [2.431, 1.623, 7.232], [10.278, 2.245, 7.677], [0.493, 1.465, 11.928], [8.545, 0.722, 10.716], [3.51, 1.493, 8.424], [5.62, 2.829, 5.785], [5.017, 1.381, 7.89], [7.198, 7.264, 12.171], [6.385, 4.323, 11.536], [8.871, 6.285, 6.126], [3.647, 5.294, 11.495], [0.926, 1.232, 10.396], [7.275, 6.494, 6.468], [7.01, 5.652, 12.204], [10.215, 7.172, 12.212], [2.263, 4.556, 7.722], [8.531, 4.134, 8.052], [6.931, 0.308, 10.946], [10.399, 9.663, 6.989], [6.222, 5.468, 5.713], [3.064, 0.186, 9.234], [0.672, 8.028, 13.135], [7.186, 9.444, 7.049], [0.426, 4.382, 16.09], [4.07, 9.886, 23.615], [6.008, 6.674, 18.096], [9.283, 7.542, 19.468], [9.307, 2.239, 21.614], [7.567, 7.446, 23.57], [7.573, 9.888, 23.618], [5.818, 3.487, 23.198], [5.787, 1.928, 19.332], [7.569, 0.828, 22.093], [5.789, 10.041, 18.349], [4.051, 5.321, 16.728], [4.068, 2.193, 23.565], [7.775, 10.329, 17.914], [4.073, 6.073, 22.092], [9.32, -0.291, 21.804], [7.654, 7.987, 16.332], [4.067, 4.636, 23.623], [0.544, 8.78, 19.586], [2.313, 2.233, 21.612], [0.573, 4.633, 23.628], [9.315, 7.487, 21.612], [5.822, -0.29, 21.8], [7.242, 3.482, 19.777], [8.154, -0.028, 15.916], [7.028, 0.702, 13.996], [2.416, 2.277, 19.492], [9.475, 8.933, 17.535], [0.492, 3.496, 19.403], [5.822, 8.738, 23.19], [5.816, 2.236, 21.61], [0.356, 5.022, 18.092], [7.568, 4.638, 23.627], [9.087, 2.489, 19.522], [2.225, 8.649, 17.517], [0.563, 2.191, 23.568], [9.317, 3.488, 23.202], [5.77, 8.082, 19.586], [5.821, 4.957, 21.808], [1.821, 6.981, 15.158], [7.57, 6.076, 22.098], [4.316, 6.315, 19.999], [3.884, 8.813, 19.419], [2.324, 8.735, 23.19], [0.574, 6.07, 22.095], [0.574, -0.164, 18.247], [2.356, 0.684, 18.216], [2.329, 7.482, 21.606], [7.562, 2.194, 23.57], [4.077, 7.444, 23.563], [9.321, 4.96, 21.815], [2.216, 7.6, 19.472], [4.069, 0.824, 22.09], [6.22, 6.676, 16.129], [7.454, 6.28, 20.053], [0.559, 6.237, 19.97], [0.67, 1.046, 19.974], [0.578, 7.441, 23.562], [7.545, 0.954, 19.957], [2.321, 4.955, 21.805], [9.321, 8.739, 23.195], [3.72, 8.86, 13.465], [3.149, 3.023, 15.101], [0.571, 9.882, 23.621], [5.875, 4.996, 19.398], [3.914, 10.08, 17.554], [4.051, 1.072, 20.036], [2.318, -0.293, 21.802], [0.569, 0.823, 22.095], [2.319, 3.486, 23.198], [2.087, 6.204, 17.938], [5.822, 7.485, 21.606], [4.57, 1.734, 17.56], [5.998, 4.018, 17.533], [9.004, 8.235, 16.408], [5.832, 2.031, 13.552], [4.328, 3.558, 19.425], [2.339, 3.238, 17.462], [4.559, 8.261, 16.655], [7.113, 1.821, 17.574], [8.354, 2.249, 15.193], [1.392, 9.593, 14.994], [9.021, 3.722, 17.755], [7.695, 8.81, 19.415], [7.391, 5.127, 15.691], [9.427, 6.327, 17.953], [4.276, 1.208, 13.158], [9.846, 7.859, 15.422], [7.918, 0.929, 15.047], [1.349, 2.831, 15.777], [9.424, 0.932, 18.288], [3.124, 7.016, 16.451], [4.257, 3.362, 16.687], [4.454, 6.621, 14.796], [3.607, 0.231, 15.572], [7.658, 3.428, 16.524], [2.824, 10.416, 13.936], [0.64, 1.316, 16.405]]}, "run_times": ["melt and quench of 2 cells with the learned potential PET-MAD, 64 runs (170 atoms): 2,084 to 5,626 s each on 4 vCPUs (AMD EPYC, Intel Xeon).", "r²SCAN relaxation, 126 runs (170 atoms): 123 to 1,141 s each on 16 vCPUs (AMD EPYC, Intel Xeon).", "HSE06 single point, 4 runs (170 atoms): 560 to 1,243 s each on 16 vCPUs (Intel Xeon)."]}